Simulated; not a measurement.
{"formula": "U3Fe4Ge4", "space_group": "Immm", "property": "orbital make-up of the electronic states", "method": {"name": "r²SCAN, with Löwdin's projections of the states", "program": "our DFT code", "known_error": "In our tests on 61 crystals, our DFT code and VASP agreed within 0.05 eV on a centre and 1 point on a share nine times in ten, but another choice of orbitals often changes a share by 10 to 60% of itself, and typically moves a centre by 0.1 eV, or by 0.3 for an early metal's d and 0.7 for a metal's p."}, "notes": ["Our DFT code projects the states on free atoms' orbitals, made orthogonal by Löwdin's method, and our own script averages over energy, so counts and shares are approximate.", "A shell's centre is the mean energy of the middle 80% of its filled states, over all its element's atoms, and its marks are the means around their 10% and 90% points. Its count includes its share of the bonds, so a formally empty shell has one too.", "Energies are from the Fermi level, and states are counted down to −12 eV, or −17 for U 6d, Ge 4s and Ge 4p. A shell may have gaps between its marks, so its centre is a mean and needn't be a level. Weight in a distant band can pull a mark far out, and the centre too.", "In reality the 5f states of U are much changed by spin–orbit coupling and by correlation, which are left out, so their figures are only a rough guide.", "Densities of states are of both spins, and are converged to about 5%, except beside narrow peaks and in dips. Those at the Fermi level are averaged over about 0.1 eV, so beside a steep edge they take in its tail.", "The rest of the states lies in shells that aren't named, such as most elements' outer s, or in no orbital, as between the atoms. Most metals' empty p shells aren't projected on, so their neighbours' counts and shares take in part of that weight.", "The d shell of U is wide enough to take in part of the neighbours' states, so its weight in the filled states and at the Fermi level can be too high.", "The remaining notes are on the crystal's structure and ground state.", "r²SCAN puts the magnetic metals Cr, Fe and Co too low in energy beside many of their compounds, so one that has been made can seem unstable, most of all where that element is among its competing phases.", "A partly filled 5f shell has several states in r²SCAN, and a calculation can end in one that is up to 0.1 eV per atom above the lowest, with another gap and another ranking of the magnetic orders. In our tests, r²SCAN's volumes for metals with moments on uranium ran from 4% too small to 7% too large.", "DFT can miss strong correlation in the 5f bands of uranium, so the real states at the Fermi level may be quite different.", "r²SCAN can give a metal moments that are too large, or that the real one lacks, and can choose the wrong order."], "caution": "The crystal's structure or ground state is in some doubt; see the notes after the results.", "values": {"filled_shells": {"U 6d": {"electrons_per_atom": 3.0, "centre_eV": -2.74, "lower_mark_eV": -8.0, "upper_mark_eV": -0.5}, "U 5f": {"electrons_per_atom": 2.9, "centre_eV": -0.58, "lower_mark_eV": -2.1, "upper_mark_eV": -0.2}, "Fe 3d": {"electrons_per_atom": 6.7, "centre_eV": -2.54, "lower_mark_eV": -4.1, "upper_mark_eV": -0.6}, "Ge 4s": {"electrons_per_atom": 1.3, "centre_eV": -8.85, "lower_mark_eV": -10.1, "upper_mark_eV": -5.0}, "Ge 4p": {"electrons_per_atom": 2.9, "centre_eV": -2.88, "lower_mark_eV": -5.1, "upper_mark_eV": -0.7}}, "states_at_the_fermi_level_per_eV_per_atom": 0.88, "mean_states_per_eV_per_atom_in_ranges_from_the_fermi_level": {"−1.5 to 0 eV": 1.33, "−0.3 to 0 eV": 1.23, "0 to 0.3 eV": 0.8, "0 to 1.5 eV": 1.03}, "shares_at_the_fermi_level_percent": {"U 5f": 44, "Fe 3d": 31, "U 6d": 11, "Ge 4p": 9, "Ge 4s": 1, "the rest": 3}, "states_at_the_fermi_level_per_eV_per_atom_of_its_element": {"U 6d": 0.36, "U 5f": 1.41, "Fe 3d": 0.76, "Ge 4s": 0.019, "Ge 4p": 0.23}}, "structure": {"cell": {"a": 4.266, "b": 6.52, "c": 13.974}, "sites": [["U", "2a", 0, 0, 0], ["U", "4j", 0.5, 0, 0.3643], ["Fe", "8l", 0, 0.3129, 0.3294], ["Ge", "4h", 0, 0.192, 0.5], ["Ge", "4i", 0, 0, 0.2146]], "relaxed_in": "r²SCAN", "starting_structure": "a calculated one from the Materials Project"}, "ground_state": {"method": "r²SCAN", "program": "our DFT code", "energy_above_hull_meV_per_atom": 8, "magnetic_order": "ferrimagnetic"}, "notes_on_the_results": {"notes": ["Within 1.5 eV of the Fermi level the density of states, per eV and atom and averaged over about 0.1 eV, is highest (2.30) at the upper end of that range. Within 1.5 eV of the Fermi level it is lowest (0.55) at +0.40 eV.", "The remaining notes are on the crystal's structure and ground state.", "The ground state's moments on uranium are the spins alone, without the orbital moments that spin–orbit coupling brings. The real moments on uranium, and their order, may be quite different, and in many such metals they vanish."]}, "run_times": {"this_property": ["Our DFT code, r²SCAN single point with density of states (11 atoms, 9×9×9 k-mesh, 16×16×16 k-mesh for the density of states, spin-polarised): 5.3 min on 16 vCPUs (AMD EPYC)."]}}